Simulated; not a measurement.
{"formula": "Bi2WO6", "space_group": "Pca2_1", "property": "relaxed structure and ground state", "method": {"name": "optB86b-vdW", "program": "VASP 6.6.1", "in_general": "The crystal is relaxed with density functional theory in VASP, a plane-wave PAW code, using optB86b-vdW, a nonlocal van der Waals functional, with spin. DFT starts from a learned potential's guess (PET-MAD or PET-OMat) where that lies near the starting structure, and from the starting structure too where the guess goes far. A few collinear magnetic orders are tried wherever a moment survives, and the relaxation keeps the starting symmetry unless such an order lowers it. All this is at 0 K, for perfectly ordered crystals, without zero-point energy, spin–orbit coupling or a Hubbard U. VASP gives the energies, forces and stresses, and our own optimiser moves the atoms and the cell, with the stress corrected for the finite cutoff.", "caveats": ["Spin–orbit coupling, which is left out, may narrow this gap. In our tests on 266 insulators with bismuth, pooled over methods from PBE and r²SCAN to hybrids and G₀W₀, it took 0.45 eV off the gap in the median, and up to 1.7."]}, "structure": {"cell": {"a": 5.462, "b": 16.521, "c": 5.453}, "sites": [["Bi", "4a", 0.0184, 0.0776, 0.0127], ["Bi", "4a", 0.0204, 0.5777, 0.5], ["W", "4a", -0.0063, 0.7503, 0.0201], ["O", "4a", 0.0583, 0.1402, 0.599], ["O", "4a", 0.0679, 0.6411, 0.0815], ["O", "4a", 0.1972, 0.7669, 0.7629], ["O", "4a", 0.2087, 0.2664, 0.8549], ["O", "4a", 0.2437, 0.9982, 0.2873], ["O", "4a", 0.243, 0.4984, 0.7734]], "relaxed_in": "optB86b-vdW", "starting_structure": "a measured one from the Crystallography Open Database", "before_relaxation": {"space_group": "Pca2_1", "cell": {"a": 5.434, "b": 16.432, "c": 5.456}, "sites": [["Bi", "4a", 0.0141, 0.0747, 0], ["Bi", "4a", 0.0261, 0.5803, 0.488], ["W", "4a", 0.0016, 0.7512, 0.015], ["O", "4a", 0.045, 0.1388, 0.595], ["O", "4a", 0.071, 0.6435, 0.078], ["O", "4a", 0.205, 0.7651, 0.771], ["O", "4a", 0.212, 0.265, 0.848], ["O", "4a", 0.238, 0.999, 0.282], ["O", "4a", 0.241, 0.5032, 0.773]]}}, "values": {"volume_Å3_per_atom": 13.67, "density_g_per_cm3": 9.42, "formation_energy_eV_per_atom": -1.862, "band_gap_eV": 2.11, "least_direct_gap_eV": 2.11, "magnetic_order": "none"}, "measured": ["Measured at 296 K: a = 5.434 Å, b = 16.432 Å and c = 5.456 Å (Okudera et al., Acta Crystallographica B, 2018; COD 2108252). The relaxed volume is 1.0% larger. In the measured cell, the relaxed fractional coordinates put every atom within 0.09 Å of its measured place."], "notes_on_the_results": {"notes": ["Relaxed Bi₂WO₆: space group Pca2_1, 36 atoms in the primitive cell, 13.67 Å³ per atom, 9.42 g/cm³", "Neighbours: Bi1 has 6 O at 2.22 to 2.58 Å. Bi2 has 7 O (6 at 2.22 to 2.52 and 1 at 2.97 Å) [2 more O at 3.35 to 3.41 Å]. W has 6 O (4 at 1.81 to 1.88 and 2 at 2.15 to 2.16 Å) [WO₆ octahedron, uneven bonds, angles 81 to 99°]. O1 and O2 have 1 W at 1.88 Å and 2 Bi at 2.49 to 2.58 Å. O3 has 2 W at 1.81 and 2.16 Å (159° apart). O4 has 2 W at 1.82 and 2.15 Å (147° apart) and 1 Bi at 2.97 Å. O5 and O6 have 4 Bi at 2.22 to 2.47 Å. The shortest Bi–Bi distance is 3.70 Å, W–W 3.81 Å and Bi–W 3.85 Å.", "DFT ends in this structure both from the starting structure and from a learned potential's guess.", "Formation energy: −1.862 eV per atom, from rhombohedral Bi (space group R-3m), bcc W (space group Im-3m) and O₂ molecules.", "Magnetism: no moments survive from a start with parallel spins.", "Band gap (optB86b-vdW): 2.11 eV, direct, at a point near k = (0.06, 0, 0). The conduction bands are as low at the zone-boundary point k = (0, 0.5, 0), to within 0.01 eV. Spin–orbit coupling, which is left out, may narrow this gap. In our tests on 266 insulators with bismuth, pooled over methods from PBE and r²SCAN to hybrids and G₀W₀, it took 0.45 eV off the gap in the median, and up to 1.7. Here k is in the reciprocal axes of the conventional cell."]}, "run_times": {"this_calculation": ["The learned potential PET-MAD, first guess at the structure, which DFT may not use (36 atoms): 10 s on 4 vCPUs (AMD EPYC).", "VASP, optB86b-vdW single point, 3 runs (36 atoms): from 5.2 min to 5.7 min (both of those: 12 k-points, spin-polarised, light settings) on 32 vCPUs (Intel Xeon), summing to 16 min.", "The learned potential PET-OMat, finite-difference Hessian to precondition DFT's relaxation, 2 runs (36 atoms): 18 to 19 s each on 4 vCPUs (AMD EPYC).", "VASP, optB86b-vdW relaxation, 2 runs (36 atoms, 7 steps): 15 min (9 k-points) and 17 min (12 k-points) on 32 vCPUs.", "VASP, optB86b-vdW single point with band energies (36 atoms, 18 k-points, bands at 55 k-points): 15 min on 32 vCPUs (Intel Xeon).", "Together these used 34 vCPU-hours."]}}